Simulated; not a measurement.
{"formula": "Nb2NiS6", "space_group": "C2/m", "property": "Bader charges", "method": {"name": "r²SCAN+rVV10, with Bader's analysis of the density", "program": "our DFT code", "known_error": "In our tests on over 100 crystals, our DFT code's and VASP's mean charges of an element differed by 0.01 e in the median, and by about 0.3 e at most, in perchlorates, where our DFT code's match a calculation with all the electrons."}, "notes": ["Sites are numbered by element in the order of the structure's list, and are given only where an element's atoms differ by 0.05 e or more.", "A Bader charge is not an oxidation state: in a salt it's usually smaller, and in an alloy it also counts how the atoms share the space.", "Our own script averages the atoms' charges, and gives any maximum of the density on a bond between two like atoms of a non-metal or metalloid to those atoms.", "Electrons between the atoms, as in an electride, count as an atom's unless the density has a maximum there."], "values": {"mean_charges_e": {"Ni": 0.5, "Nb": 1.94, "S": -0.73}, "charges_of_unlike_sites_e": {"S1": -0.7, "S2": -0.7, "S3": -0.79}, "mean_basin_volumes_Å3": {"Ni": 12.0, "Nb": 11.7, "S": 22.6}}, "structure": {"cell": {"a": 11.901, "b": 3.283, "c": 9.881, "beta": 117.76}, "sites": [["Ni", "2a", 0, 0, 0], ["Nb", "4i", 0.3178, 0, 0.7115], ["S", "4i", 0.0065, 0, 0.2256], ["S", "4i", 0.2071, 0, 0.1171], ["S", "4i", 0.3418, 0, 0.4619]], "relaxed_in": "r²SCAN+rVV10", "starting_structure": "a calculated one from the Open Quantum Materials Database"}, "ground_state": {"method": "r²SCAN+rVV10", "program": "our DFT code", "energy_above_hull_meV_per_atom": 14, "magnetic_order": "none"}, "run_times": {"this_property": ["Our DFT code, r²SCAN+rVV10 single point with Bader charges (9 atoms, 525 k-points): 14 s on 16 vCPUs (AMD EPYC)."]}}